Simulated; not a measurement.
{"formula": "C3H10ClNO3", "space_group": "P2_12_12_1", "property": "Bader charges", "method": {"name": "r²SCAN+rVV10, with Bader's analysis of the density", "program": "our DFT code", "known_error": "In our tests on over 100 crystals, our DFT code's and VASP's mean charges of an element differed by 0.01 e in the median, and by about 0.3 e at most, in perchlorates, where our DFT code's match a calculation with all the electrons."}, "notes": ["Sites are numbered by element in the order of the structure's list, and are given only where an element's atoms differ by 0.05 e or more.", "A Bader charge is not an oxidation state: in a salt it's usually smaller, and in an alloy it also counts how the atoms share the space.", "Our own script averages the atoms' charges, and gives any maximum of the density on a bond between two like atoms of a non-metal or metalloid to those atoms.", "The remaining notes are on the crystal's structure and ground state.", "In a crystal of molecules, the gap in r²SCAN+rVV10 was typically 35 to 45% narrower than by G₀W₀ in our tests."], "values": {"mean_charges_e": {"C": 0.66, "H": 0.36, "O": -1.23, "N": -1.17, "Cl": -0.75}, "charges_of_unlike_sites_e": {"C1": 0.32, "C2": 1.7, "C3": -0.03, "H1": 0.62, "H2": 0.52, "H3": 0.09, "H4": 0.61, "H5": 0.48, "H6": 0.06, "H7": 0.52, "H8": 0.61, "H9": 0.04, "H10": 0.05}, "mean_basin_volumes_Å3": {"C": 7.4, "H": 4.0, "O": 18.7, "N": 12.6, "Cl": 33.6}}, "structure": {"cell": {"a": 6.146, "b": 9.753, "c": 11.624}, "sites": [["C", "4a", 0.1263, 0.0215, 0.0157], ["C", "4a", 0.183, 0.0035, 0.4355], ["C", "4a", 0.1954, 0.1012, 0.1221], ["H", "4a", 0.0248, 0.4073, 0.1551], ["H", "4a", 0.0235, 0.3339, 0.5237], ["H", "4a", 0.0017, 0.0776, 0.9678], ["H", "4a", 0.028, 0.2139, 0.6952], ["H", "4a", 0.091, 0.3985, 0.3938], ["H", "4a", 0.0561, 0.1198, 0.178], ["H", "4a", 0.1518, 0.8253, 0.0874], ["H", "4a", 0.1684, 0.3494, 0.6987], ["H", "4a", 0.181, 0.9552, 0.6704], ["H", "4a", 0.2366, 0.8003, 0.5969], ["O", "4a", 0.1061, 0.8873, 0.393], ["O", "4a", 0.11, 0.1165, 0.4154], ["O", "4a", 0.1353, 0.2681, 0.6528], ["N", "4a", 0.0347, 0.8863, 0.048], ["Cl", "4a", 0.1987, 0.5616, 0.7486]], "relaxed_in": "r²SCAN+rVV10", "starting_structure": "a measured one from the Crystallography Open Database"}, "ground_state": {"method": "r²SCAN+rVV10", "program": "our DFT code", "energy_above_hull_meV_per_atom": 99, "magnetic_order": "none"}, "notes_on_the_results": {"notes": ["The basins leave out 6% of the cell, where the density is under 0.001 electrons per bohr³."]}, "run_times": {"this_property": ["Our DFT code, r²SCAN+rVV10 single point with Bader charges (72 atoms, 60 k-points): 24 s on 16 vCPUs (AMD EPYC)."]}}